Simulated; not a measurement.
{"formula": "NaYPd6O8", "space_group": "Pm-3", "property": "Bader charges", "method": {"name": "r²SCAN, with Bader's analysis of the density", "program": "our DFT code", "known_error": "In our tests on over 100 crystals, our DFT code's and VASP's mean charges of an element differed by 0.01 e in the median, and by about 0.3 e at most, in perchlorates, where our DFT code's match a calculation with all the electrons."}, "notes": ["A Bader charge is not an oxidation state: in a salt it's usually smaller, and in an alloy it also counts how the atoms share the space.", "Our own script averages the atoms' charges, and gives any maximum of the density on a bond between two like atoms of a non-metal or metalloid to those atoms.", "Electrons between the atoms, as in an electride, count as an atom's unless the density has a maximum there."], "caution": "The crystal's structure or ground state is in some doubt; see the notes after the results.", "structure": {"cell": {"a": 5.754}, "sites": [["Na", "1a", 0, 0, 0], ["Y", "1b", 0.5, 0.5, 0.5], ["Pd", "6f", 0.2489, 0, 0.5], ["O", "8i", 0.2586, 0.2586, 0.2586]], "relaxed_in": "r²SCAN", "starting_structure": "a calculated one from the Materials Project"}, "values": {"mean_charges_e": {"Na": 0.89, "Y": 2.22, "Pd": 0.84, "O": -1.02}, "mean_basin_volumes_Å3": {"Na": 7.9, "Y": 11.7, "Pd": 14.6, "O": 10.4}}, "ground_state": {"method": "r²SCAN", "program": "our DFT code", "energy_above_hull_meV_per_atom": 0, "magnetic_order": "none"}, "notes_on_the_results": {"notes": ["The remaining notes are on the crystal's structure and ground state.", "The ground state's bands, in r²SCAN, touch or overlap only slightly, and that functional can close a real gap."]}, "run_times": {"this_property": ["Our DFT code, r²SCAN single point with Bader charges (16 atoms, 432 k-points): 19 s on 4 vCPUs (AMD EPYC)."]}}